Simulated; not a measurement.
{"formula": "Gd2Si2O7", "space_group": "C2/m", "property": "band gap", "method": {"name": "HSE06, without phonons or spin–orbit coupling", "program": "dft"}, "notes": ["HSE06 with spin–orbit coupling isn't set up here for magnets.", "Coordinates of k are in the reciprocal axes of the conventional cell.", "The remaining notes are on the crystal's structure and ground state.", "r²SCAN can choose the wrong magnetic order, or give one to a crystal that really has none."], "caution": "The crystal's structure or ground state is in some doubt; see the notes after the results.", "values": {"band_gap_eV": 6.39, "gap_type": "direct", "valence_top_at": "Γ", "conduction_bottom_at": "Γ", "least_direct_gap_eV": 6.39, "band_gap_with_spin_orbit_eV": null}, "structure": {"cell": {"a": 6.979, "b": 9.116, "c": 4.748, "beta": 101.49}, "sites": [["Gd", "4g", 0, 0.3054, 0], ["Si", "4i", 0.2164, 0, 0.4146], ["O", "2c", 0, 0, 0.5], ["O", "4i", 0.3763, 0, 0.7136], ["O", "8j", 0.2358, 0.1469, 0.2257]], "relaxed_in": "r²SCAN", "starting_structure": "a calculated one from the Alexandria database"}, "ground_state": {"method": "r²SCAN", "program": "dft", "energy_above_hull_meV_per_atom": 9, "band_gap_eV": 5.02, "magnetic_order": "antiferromagnetic"}, "notes_on_the_results": {"notes": ["The valence bands are as high at the zone-boundary point k = (0, 0, 0.5), to within 0.01 eV.", "The remaining notes are on the crystal's structure and ground state.", "The crystal lies 9 meV per atom above another structure of this formula, a measured one (COD 8103805) in space group P-1."], "on_the_method": {"known_error": "In our tests on 19 crystals other than halides to which it gave over 6 eV, HSE06 missed the measured gap, mostly an edge of absorption, by 0.65 eV on average, and was usually too narrow."}}, "run_times": {"this_property": ["HSE06 single point with band energies (11 atoms, 36 k-points, bands at 4 k-points, spin-polarised): 32 s on 16 vCPUs (AMD EPYC)."]}}